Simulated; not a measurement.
{"formula": "RuSn2", "space_group": "I4/mcm", "property": "surface energy and work function", "of": {"face": "(1 1 0)", "terminations": ["2 Sn, with Sn at 1.47 Å beneath it as cut", "Sn, with 2 Ru at 0.78 Å beneath it as cut"]}, "method": {"name": "r²SCAN on a slab", "program": "dft", "known_error": "In our r²SCAN tests, work functions were 0.2 eV too low on average and up to 0.7 (37 faces of 16 crystals), and five elements' mean surface energies within 21% of measurement; compounds' are untested."}, "notes": ["The surface stress is rough: in our test on one face of a metal, it went from 0.8 to 1.9 N/m with the mesh and the thickness.", "The cut breaks 34.6 Sn–Sn (2.94 to 3.56 Å) and 15.4 Ru–Sn (2.79 Å) bonds per nm², for the two new faces together.", "The slab's two sides differ, so its energy and stress are their means, and any pair of numbers is in the order of the terminations.", "The slab is bare and stoichiometric. A learned potential (PET-OMat) chose its cut and starting positions, from which r²SCAN relaxed it, with its middle held. A reconstruction may have been missed, and no other thickness was tried.", "The values leave out spin–orbit coupling."], "values": {"mean_surface_energy_J_per_m2": 0.99, "work_function_eV": [4.47, 4.38], "mean_tensile_surface_stress_averaged_over_directions_N_per_m": 1.3, "outer_atoms_move_out_from_slab_middle_A": [{"Sn": 0.0}, {"Sn": -0.04}]}, "structure": {"cell": {"a": 6.378, "c": 5.774}, "sites": [["Ru", "4a", 0, 0, 0.25], ["Sn", "8h", 0.1632, 0.6632, 0]], "relaxed_in": "r²SCAN", "starting_structure": "a calculated one from the Materials Project", "slab": {"atoms": 18, "thickness_A": 13.5, "surface_cell": {"a": 5.35, "b": 5.35, "gamma": 114.7}}}, "ground_state": {"method": "r²SCAN", "program": "dft", "energy_above_hull_meV_per_atom": 68, "magnetic_order": "none"}, "notes_on_the_results": {"notes": ["Another cut of this face gives 0.95 J/m²."]}, "run_times": {"this_property": ["The learned potential PET-OMat, first guess at the structure, which DFT may not use (6 atoms): 7 s on 4 vCPUs (Intel Xeon).", "The learned potential PET-OMat, screening and relaxations of candidate slabs, 3 runs (at most 112 atoms): from 29 s (1 face) to 2.7 min (13 faces) on 16 vCPUs (AMD EPYC), summing to 4.0 min.", "r²SCAN relaxation in a fixed cell, 4 runs (cell with vacuum): from 98 s (30 atoms, 42 k-points, 3 steps) to 12 min (36 atoms, 28 k-points, 12 steps) on 16 vCPUs, summing to 19 min.", "r²SCAN single point, 5 runs: from 32 s (18 atoms, 121 k-points, cell with vacuum) to 76 s (36 atoms, 60 k-points, cell with vacuum) on 16 vCPUs, summing to 4.3 min.", "r²SCAN single point, 3 runs (6 atoms): from 40 s (1,815 k-points) to 71 s (1,890 k-points) on 4 vCPUs (AMD EPYC), summing to 2.5 min.", "Together these used 7.4 vCPU-hours.", "These runs were for 4 cuts of its faces together."]}}